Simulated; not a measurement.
{"formula": "Ag5Au6Ge", "space_group": "Immm", "property": "Mössbauer parameters", "of": {"nucleus": "197Au"}, "method": {"name": "r²SCAN", "program": "dft", "known_error": "Those of linear gold(I) were 11 to 38% too small, and those of square-planar gold(III) up to 1.9 mm/s off, most of all where the measured one is near zero."}, "notes": ["Spin–orbit coupling is left out, which can move the gradients at and beside Au. In our tests it moved some heavy elements' by next to nothing, and Bi's in Bi₂Se₃ by over half.", "Where the asymmetry is near 1, the signs and Vzz's axis say little."], "caution": "Some of these results are doubtful; see the notes after them.", "structure": {"cell": {"a": 4.152, "b": 8.13, "c": 12.395}, "sites": [["Ag", "2a", 0, 0, 0], ["Ag", "4i", 0, 0, 0.3281], ["Ag", "4j", 0.5, 0, 0.1629], ["Au", "4h", 0, 0.2436, 0.5], ["Au", "8l", 0, 0.2527, 0.1661], ["Ge", "2d", 0.5, 0, 0.5]], "relaxed_in": "r²SCAN", "starting_structure": "a calculated one from the Alexandria database"}, "values": {"sites": {"Au1": {"isomer_shift_mm_per_s": null, "quadrupole_splitting_mm_per_s": 0.78, "Vzz_1e21_V_per_m2": 6.37, "asymmetry": 0.99}, "Au2": {"isomer_shift_mm_per_s": null, "quadrupole_splitting_mm_per_s": 0.57, "Vzz_1e21_V_per_m2": 4.98, "asymmetry": 0.71, "Vzz_axis": "at 33° to its shortest bond (to Ag)"}}}, "ground_state": {"method": "r²SCAN", "program": "dft", "energy_above_hull_meV_per_atom": 56, "magnetic_order": "none"}, "notes_on_the_results": {"notes": ["The parameters are for atoms at rest. Velocities are for the γ ray of 77.3 keV. The splitting has the sign of eQVzz, for the ground level's tabulated quadrupole moment Q of +547 mb (Stone, IAEA, INDC(NDS)-0833, 2021). A site's number counts its element's sites in the structure's order.", "At Au1 the isomer shift comes out as +0.77 mm/s.", "At Au1 the asymmetry is so near 1 that the quadrupole splitting and Vzz have no sign.", "At Au2 the isomer shift comes out as +0.65 mm/s.", "At Au2, a coarser mesh of k-points changes the quadrupole splitting by 0.03 mm/s.", "By Löwdin's projections in the DFT code, Au1's d orbitals hold 9.75 electrons, and dxy + dx²−y² − (dxz + dyz)/2 − dz² is 0.00, with z along the axis of Vzz; Au2's d orbitals hold 9.77 electrons, and dxy + dx²−y² − (dxz + dyz)/2 − dz² is +0.01, with z along the axis of Vzz. These counts move charge from anions to cations, so they compare only between sites with like neighbours, and to about 0.03 electron. A positive imbalance makes Vzz more positive, but uneven p orbitals, which aren't counted, often outweigh it.", "The isomer shift is against a source in Pt, from the density at the nucleus by a straight line that is fitted to the measured shifts of 12 sites. It misses those by nearly a fifth of their range, so the shift isn't given as a value."]}, "run_times": {"this_property": ["r²SCAN single point with electric field gradients (12 atoms, 1,080 k-points): 2.9 min on 4 vCPUs (Intel Xeon).", "r²SCAN single point with electric field gradients on a coarser k-mesh as a check (12 atoms, 432 k-points): 30 s on 4 vCPUs (Intel Xeon).", "r²SCAN single point (12 atoms, 432 k-points): 16 s on 16 vCPUs (AMD EPYC).", "Together these used 18 vCPU-minutes."]}}